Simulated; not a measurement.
{"formula": "Ti2Ta4Ga3C3", "space_group": "C2/c", "property": "relaxed structure and formation energy", "method": {"name": "r²SCAN", "program": "dft", "known_error": "On alloys and other crystals with few anions or none in our tests, it missed measured formation enthalpies by 0.05 eV per atom and volumes by 1.5% on average. Its competing phases and elements may have used any of our builds. Put on one zero, their energies agreed within 0.13 meV per atom in nine of ten, but about one magnetic run in fifty ended in another state."}, "notes": ["A learned potential took the relaxation's first steps, and DFT finished it. No distortion of lower symmetry was looked for, except any that an order of spins or orbitals brings, so the crystal may be unstable against one.", "The values with spin–orbit coupling rest on a further run, with no atom moved. All the others leave it out.", "The hull is built from a list of measured and predicted phases of these elements, in the same method. Most of those were relaxed by a learned potential and then loosely by DFT, which in a few left the potential's cell as it was.", "In our tests the cohesive energies of 22 transition metals missed by 0.4 eV per atom on average, and a compound carries its elements' errors in proportion.", "The states at the Fermi level are averaged over about 0.1 eV.", "A label such as Ta1 counts that element's sites, in the structure's order.", "The formation energy is relative to ω-Ti (lower in r²SCAN than its usual form), bcc Ta, α-Ga and graphite.", "Our list of phases has no other structure of this formula, so none was compared."], "values": {"formation_energy_eV_per_atom": -0.711, "energy_above_hull_meV_per_atom": 0, "cohesive_energy_eV_per_atom": 6.76, "band_gap_eV": 0.0, "states_at_fermi_level_per_eV_per_atom": 0.29, "unenhanced_sommerfeld_coefficient_mJ_per_K2_per_mol_of_atoms": 0.68, "density_g_per_cm3": 10.58, "volume_Å3_per_atom": 13.93, "magnetic_order": "none", "formation_energy_with_spin_orbit_eV_per_atom": -0.713, "band_gap_with_spin_orbit_eV": 0.0, "states_at_fermi_level_with_spin_orbit_per_eV_per_atom": 0.27, "dimensions_of_bonding": 3, "is_polar": false, "nearest_neighbours_Å": {"Ti–C": 2.14, "Ta–C": 2.15, "Ti–Ga": 2.78}, "neighbours": {"Ti": "3 C (2 at 2.14 and 1 at 2.16 Å), 3 Ga (2 at 2.78 and 1 at 2.79 Å), 1 Ti at 2.98 Å and 8 Ta (2 at 3.00, 2 at 3.07 and 4 at 3.10 Å)", "Ta1 and Ta2": "3 C at 2.15 to 2.18 Å, 3 Ga at 2.81 to 2.82 Å, 4 Ti at 3.00 to 3.10 Å and 5 Ta at 3.02 to 3.10 Å", "Ga1 and Ga2": "2 Ti at 2.78 to 2.79 Å, 4 Ta at 2.81 to 2.82 Å and 6 Ga at 3.01 to 3.12 Å [anticuboctahedron]", "C1": "4 Ta at 2.15 Å and 2 Ti at 2.16 Å [CTa₄Ti₂ octahedron]", "C2": "2 Ti at 2.14 Å and 4 Ta (2 at 2.15, 1 at 2.17 and 1 at 2.18 Å) [CTi₂Ta₄ octahedron]"}, "lowest_mixture_of_other_formulas": [{"formula": "TiTa3Ga2C2", "space_group": "Pmc2_1", "share_of_atoms": 0.667, "formation_energy_eV_per_atom": -0.683, "structure_is_from": "our own calculations"}, {"formula": "TiTaGaC", "space_group": "P6_3mc", "share_of_atoms": 0.333, "formation_energy_eV_per_atom": -0.765, "structure_is_from": "OQMD"}], "energy_above_that_mixture_meV_per_atom": -1}, "structure": {"cell": {"a": 9.26, "b": 5.347, "c": 13.849, "beta": 102.87}, "sites": [["Ti", "8f", 0.0528, 0.0823, 0.911], ["Ta", "8f", 0.1132, 0.4145, 0.09], ["Ta", "8f", 0.2212, 0.4177, 0.4099], ["Ga", "4e", 0, 0.5909, 0.25], ["Ga", "8f", 0.1629, 0.0793, 0.2504], ["C", "4c", 0.25, 0.25, 0], ["C", "8f", 0.0828, 0.2481, 0.5]], "relaxed_in": "r²SCAN", "before_relaxation": {"source": "a calculated one from the Open Quantum Materials Database", "space_group": "C2/c", "cell": {"a": 9.298, "b": 5.368, "c": 13.946, "beta": 102.87}, "sites": [["Ti", "8f", 0.0527, 0.0823, 0.9113], ["Ta", "8f", 0.1132, 0.4144, 0.0896], ["Ta", "8f", 0.2213, 0.4177, 0.4104], ["Ga", "4e", 0, 0.5919, 0.25], ["Ga", "8f", 0.1627, 0.0801, 0.2504], ["C", "4c", 0.25, 0.25, 0], ["C", "8f", 0.0828, 0.2486, 0.5]]}}, "notes_on_the_results": {"notes": ["Through its 3 C, Ti shares edges with 1 Ti and 2 Ta, and corners with 1 Ti (Ti–C–Ti 180°) and 8 Ta. Through its 3 C, each Ta shares edges with 1 Ti and 2 Ta, and corners with 4 Ti and 5 Ta (Ta–C–Ta 91 to 180°). That count leaves out Ga.", "The relaxed crystal is itself among the listed phases, one from OQMD.", "No lower state came from starting with parallel or opposed spins."]}, "run_times": {"relaxation_and_ground_state": ["The learned potential PET-MAD, first guess at the structure, which DFT may not use (24 atoms): 12 s on 4 vCPUs (AMD EPYC).", "r²SCAN single point, 11 runs: from 7 s (24 atoms, 96 k-points, light settings) to 68 s (24 atoms, 96 k-points, spin-polarised, light settings) on 16 vCPUs, summing to 4.2 min.", "r²SCAN relaxation (24 atoms, 120 k-points, 5 steps): 33 s on 16 vCPUs (AMD EPYC).", "r²SCAN single point with band energies (24 atoms, 144 k-points, bands at 164 k-points): 31 s on 16 vCPUs (AMD EPYC).", "r²SCAN single point with density of states (24 atoms, 64 k-points, 512-point k-mesh for the density of states): 31 s on 16 vCPUs (AMD EPYC).", "r²SCAN+SOC single point with density of states (24 atoms, 64 k-points, 512-point k-mesh for the density of states): 81 s on 16 vCPUs (AMD EPYC).", "Together these used 1.9 vCPU-hours."]}}